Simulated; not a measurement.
{"formula": "Sb2Te2Se", "space_group": "R-3m", "property": "relaxed structure and ground state", "method": {"name": "r²SCAN+D3", "program": "dft", "in_general": "The crystal is relaxed with density functional theory in a plane-wave PAW code, using r²SCAN+D3, with spin. That is r²SCAN, a meta-GGA functional, with the D3(BJ) correction for dispersion forces. DFT starts from a learned potential's guess (PET-MAD or PET-OMat) where that lies near the starting structure, and from the starting structure too where the guess goes far. A few collinear magnetic orders are tried wherever a moment survives, and the relaxation keeps the starting symmetry unless such an order lowers it. All this is at 0 K, for perfectly ordered crystals, without zero-point energy, spin–orbit coupling or a Hubbard U. D3 adds an attraction between pairs of atoms, whose strength goes by their elements and their numbers of neighbours. It is used with Becke–Johnson damping and without its three-body term. D4 has one, but its pair terms differ too, since they depend on charges and have other fitted numbers. In the binding between layers, chains or molecules, that difference outweighed the triples in about half of 38 crystals that we compared. For some elements the pairs' strength can change abruptly with the number of neighbours, which put steps of up to 75 meV per atom in the energies of their measured crystals as we scaled the cells. Such steps turned up with Cr, Mn, Fe, Co, Ni, Ge, Mo, Tc, Ru, Pd, In, Sn, W, Re, Tl and Pb, though seldom with some of them.", "caveats": ["Spin–orbit coupling, which is left out, may narrow or close this gap. In our tests on 257 tellurides, pooled over methods from PBE and r²SCAN to hybrids and G₀W₀, it took 0.2 eV off the gap in the median, and up to 0.6."]}, "structure": {"cell": {"a": 4.196, "c": 30.472}, "sites": [["Sb", "6c", 0, 0, 0.3919], ["Te", "6c", 0, 0, 0.2181], ["Se", "3a", 0, 0, 0]], "relaxed_in": "r²SCAN+D3", "starting_structure": "a measured one from the Crystallography Open Database", "before_relaxation": {"space_group": "R-3m", "cell": {"a": 4.188, "c": 29.937}, "sites": [["Sb", "6c", 0, 0, 0.3942], ["Te", "6c", 0, 0, 0.2146], ["Se", "3a", 0, 0, 0]]}}, "values": {"volume_Å3_per_atom": 30.97, "density_g_per_cm3": 6.2, "formation_energy_eV_per_atom": -0.196, "band_gap_eV": 0.2, "least_direct_gap_eV": 0.2, "magnetic_order": "none"}, "measured": ["Measured at 302 K: a = 4.188 Å and c = 29.937 Å (Anderson and Krause, Acta Crystallographica B, 1974; COD 9007591). The relaxed volume is 2.2% larger. In the measured cell, the relaxed fractional coordinates put every atom within 0.11 Å of its measured place."], "notes_on_the_results": {"notes": ["Relaxed Sb₂Te₂Se: space group R-3m, 5 atoms in the primitive cell, 30.97 Å³ per atom, 6.20 g/cm³", "Neighbours: Sb has 3 Te at 2.98 Å and 3 Se at 3.01 Å [SbTe₃Se₃ octahedron]. Te has 3 Sb at 2.98 Å. Se has 6 Sb at 3.01 Å.", "The strongest bonds, judged by their lengths, form layers, and the shortest contact between those is Te–Te at 3.96 Å.", "DFT ends in this structure both from the starting structure and from a learned potential's guess.", "Formation energy: −0.196 eV per atom, from rhombohedral Sb (space group R-3m), trigonal Te (space group P3_121) and trigonal Se (space group P3_121).", "Magnetism: no moments survive from a start with parallel spins.", "Band gap (r²SCAN+D3): 0.20 eV, direct, at Γ. Spin–orbit coupling, which is left out, may narrow or close this gap. In our tests on 257 tellurides, pooled over methods from PBE and r²SCAN to hybrids and G₀W₀, it took 0.2 eV off the gap in the median, and up to 0.6."]}, "run_times": {"this_calculation": ["r²SCAN+D3 single point, 4 runs (5 atoms): from 5 s (100 k-points, light settings) to 10 s (100 k-points, spin-polarised) on 4 vCPUs (AMD EPYC), summing to 30 s.", "r²SCAN+D3 relaxation, 3 runs (5 atoms): from 8 s (100 k-points, 6 steps) to 14 s (121 k-points, 7 steps) on 4 vCPUs (AMD EPYC), summing to 34 s.", "r²SCAN+D3 single point with band energies, 3 runs (5 atoms, 169 k-points): from 6 s (bands at 3 k-points) to 12 s (bands at 88 k-points) on 4 vCPUs (AMD EPYC), summing to 24 s.", "s-dftd3, D3 dispersion energies at several volumes (5 atoms): 1 s on 4 vCPUs (AMD EPYC).", "Together these used 5.9 vCPU-minutes."]}}